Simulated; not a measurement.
{"material": "Fm-3m NbC(100) on Pm-3n W(100)", "family": "joints between two conductors", "design": {"substrate": "W Pm-3n", "film": "NbC", "fit": 1}, "method": "One abrupt interface between two stoichiometric slabs in vacuum, at 0 K, with the film strained to the substrate. Indices are on the axes of each space group's standard setting. Each crystal was relaxed beforehand in r²SCAN+rVV10 in VASP. The learned potential PET-MAD ranked its faces and endings, and with D3 chose the arrangement, and but for magnetic metals and some other magnets set the film's thinning and inner displacements and each slab's far face, which DFT holds as they are. r²SCAN+rVV10 in our DFT code (PAW, 480 eV, dipole correction) relaxed up to 6 Å on each side of the interface, and the same atoms of each slab alone, for up to three pairs of endings. The values are those of the pair with the highest work of separation less the cost of its two cuts, which is the potential's less what the bare slabs gain in DFT.", "check_against_measurements": {"summary": "The works were compared with published values for 30 pairs. The 6 pairs of solid elements, whose values rest on estimated surface energies, were 0.27 J/m² off (root mean square), but the 24 of a metal on a carbide, nitride or boride, mostly measured as liquid drops and then raised by 28% (the median by which the solid metals' calculated surface energies exceed their liquids' measured surface tensions), were 1.3 J/m² too high on average, and their differences hardly beat predicting none (1.15 against 1.26 J/m²). The work functions of 41 faces, nearly all of elements, were 0.31 eV off, and 0.11 eV too low on average. Works between other compounds, and the distance, are unchecked. About a fifth of the library was added after this comparison: most of its magnets, ordered alloys and semimetals, every crystal of over 24 atoms, and those with Pr, Nd or a noble gas.", "properties": {"work of separation": {"bar": "missed, with an error in a change of 1.18 J/m², against a bar of 0.45 and 1.44 for predicting no change", "least_change_taken_as_resolved": "1.45 J/m²"}, "contact potential": {"bar": "missed, with an error in a change of 0.41 eV, against a bar of 0.30 and 0.82 for predicting no change", "least_change_taken_as_resolved": "0.45 eV"}}}, "warnings": ["Nothing tests how far the two crystals would react in time, or whether this interface could be grown. Other faces, endings or oxygen contents can give very different values."], "substrate": {"formula": "W", "space_group": "Pm-3n", "lattice_lengths_A": [5.037, 5.037, 5.037], "face": "(100)", "cells_in_the_ending": 1, "outer_planes_before_relaxing": "W₃, W at 1.3 Å, W₃ at 2.5 Å", "bare_work_function_eV": 5.13}, "film": {"formula": "NbC", "space_group": "Fm-3m", "lattice_lengths_A": [4.475, 4.475, 4.475], "face": "(100)", "cells_in_the_ending": 1, "outer_planes_before_relaxing": "NbC, NbC at 2.2 Å", "on_the_relaxed_bare_face": "each element's outermost atom lies at a depth of 0.0 Å for C and 0.2 Å for Nb", "note": "The lattice lengths are the unstrained crystal's, and the bare levels the strained film's.", "bare_work_function_eV": 3.67}, "fit": "5 cells of NbC(100) on 2 of W(100), with [031] along [011], in 50.7 Å² and 100 atoms; the film is strained by +0.7% and +0.7% in the plane and +0.0% along its normal", "values": {"work_of_separation_J_per_m2": 3.95, "shortest_distance_across_A": 2.22, "contact_potential_eV": -1.46}, "standard_errors": {}, "definitions": {"work_of_separation_J_per_m2": "The energy to part the interface into two relaxed slabs, with the film still strained.", "shortest_distance_across_A": "The shortest distance between an atom of the substrate and one of the film.", "contact_potential_eV": "The film's work function less the substrate's, on the bare faces that join."}, "search": ["the learned potential PET-MAD, with D3's dispersion, relaxed 32 placings of 2 pairs of endings, and has a work of separation of 4.25 J/m² for this one", "W ends, before relaxing and in one cell of its face, in W₃, W at 1.3 Å, W₃ at 2.5 Å", "NbC ends, before relaxing and in one cell of its face, in NbC, NbC at 2.2 Å"], "other_endings": ["in the same DFT with W ending in W, W₃ at 1.3 Å, W at 2.5 Å, which ranks 0.77 J/m² behind: contact potential −0.72 eV and work of separation 3.15 J/m², with a bare work function of 4.38 eV for W and C–W nearest across (its joined cell's furthest atom, of W, moved 0.95 Å)"], "bonding": "shortest distance across 2.22 Å (C–W, the film's atom first); contacts within 1.17 times their covalent radii and 0.7 Å of both atoms' shortest: C–W 21.7 per nm² at 2.22–2.73 Å, Nb–W 21.7 per nm² at 2.75–3.45 Å", "structure": {"cell_A": [[5.037, 5.037, 0.0], [-5.037, 5.037, 0.0], [0.0, 0.0, 38.4]], "symbols": "W W W W W W W W W W W W W W W W W W W W W W W W W W W W W W W W W W W W W W W W Nb C Nb C Nb C Nb C Nb C Nb C Nb C Nb C Nb C Nb C Nb C Nb C Nb C Nb C Nb C Nb C Nb C Nb C Nb C Nb C Nb C Nb C Nb C Nb C Nb C Nb C Nb C Nb C Nb C Nb C", "substrate_atoms": 40, "positions_from_the_learned_potential_A": [[-0.01, 2.52, 6.95], [-5.04, 5.04, 7.91], [-2.52, 6.29, 8.15], [2.52, 3.79, 8.15], [-0.0, 2.52, 9.33], [2.52, 2.52, 10.6], [-3.78, 5.04, 10.58], [-1.25, 5.04, 10.58], [0.0, 2.52, 11.86], [0.0, 0.0, 13.1], [-2.52, 6.3, 13.1], [2.52, 3.78, 13.1], [0.0, 2.52, 14.41], [2.52, 2.52, 15.59], [-3.78, 5.03, 15.59], [-1.25, 5.05, 15.6], [-0.01, 2.53, 16.99], [0.01, 10.04, 18.16], [-2.58, 6.33, 17.99], [2.56, 3.75, 18.01], [-0.01, 7.55, 6.95], [0.0, 5.04, 7.91], [2.52, 6.29, 8.15], [-2.52, 3.79, 8.15], [-0.0, 7.55, 9.33], [-2.52, 2.52, 10.6], [1.25, 5.04, 10.58], [3.79, 5.04, 10.58], [0.0, 7.55, 11.86], [0.0, 5.04, 13.1], [2.52, 6.3, 13.1], [-2.52, 3.78, 13.1], [-0.0, 7.55, 14.41], [-2.52, 2.53, 15.57], [1.26, 5.03, 15.6], [3.78, 5.05, 15.58], [0.02, 7.55, 16.99], [-0.0, 5.05, 18.11], [2.51, 6.28, 17.97], [-2.46, 3.78, 18.01], [-0.56, 3.5, 31.24], [-1.56, 5.51, 31.45], [-1.56, 5.51, 29.12], [-0.56, 3.5, 29.18], [-0.56, 3.5, 26.93], [-1.56, 5.52, 26.93], [-1.58, 5.52, 24.68], [-0.56, 3.5, 24.69], [-0.57, 3.5, 22.49], [-1.59, 5.51, 22.53], [-1.57, 5.48, 20.42], [-0.61, 3.57, 19.95], [2.47, 2.49, 31.24], [1.46, 4.51, 31.45], [1.46, 4.51, 29.12], [2.47, 2.49, 29.18], [2.46, 2.49, 26.93], [1.46, 4.51, 26.93], [1.47, 4.5, 24.68], [2.46, 2.49, 24.67], [2.46, 2.5, 22.43], [1.47, 4.51, 22.53], [1.46, 4.55, 20.42], [2.46, 2.49, 19.91], [3.47, 5.52, 31.24], [2.47, 7.53, 31.45], [2.47, 7.53, 29.12], [3.47, 5.51, 29.18], [3.47, 5.52, 26.93], [2.46, 7.53, 26.93], [2.47, 7.53, 24.68], [3.48, 5.51, 24.65], [3.51, 5.5, 22.39], [2.46, 7.53, 22.55], [2.45, 7.52, 20.44], [3.49, 5.47, 19.82], [-3.58, 4.51, 31.24], [0.45, 1.48, 31.45], [0.45, 1.49, 29.12], [-3.58, 4.51, 29.18], [-3.58, 4.51, 26.93], [0.45, 1.49, 26.93], [0.44, 1.48, 24.62], [-3.59, 4.5, 24.65], [-3.62, 4.53, 22.38], [0.45, 1.5, 22.42], [0.42, 1.66, 20.25], [-3.59, 4.51, 19.87], [0.45, 6.52, 31.24], [-0.56, 8.54, 31.45], [-0.56, 8.54, 29.12], [0.45, 6.52, 29.18], [0.45, 6.52, 26.93], [-0.56, 8.54, 26.93], [-0.56, 8.55, 24.63], [0.44, 6.52, 24.7], [0.45, 6.51, 22.5], [-0.56, 8.52, 22.44], [-0.53, 8.37, 20.28], [0.47, 6.45, 20.03]], "relaxed_positions_A": [[-0.01, 2.52, 6.95], [-5.04, 5.04, 7.91], [-2.52, 6.29, 8.15], [2.52, 3.79, 8.15], [-0.0, 2.52, 9.33], [2.52, 2.52, 10.6], [-3.78, 5.04, 10.58], [-1.25, 5.04, 10.58], [0.0, 2.52, 11.86], [0.0, 0.0, 13.1], [-2.52, 6.3, 13.1], [2.52, 3.78, 13.1], [0.01, 2.52, 14.41], [2.52, 2.52, 15.61], [-3.78, 5.02, 15.6], [-1.25, 5.05, 15.6], [-0.01, 2.51, 16.97], [0.0, 10.05, 18.16], [-2.59, 6.32, 18.02], [2.59, 3.76, 18.03], [-0.01, 7.55, 6.95], [0.0, 5.04, 7.91], [2.52, 6.29, 8.15], [-2.52, 3.79, 8.15], [-0.0, 7.55, 9.33], [-2.52, 2.52, 10.6], [1.25, 5.04, 10.58], [3.79, 5.04, 10.58], [0.0, 7.55, 11.86], [0.0, 5.04, 13.1], [2.52, 6.3, 13.1], [-2.52, 3.78, 13.1], [-0.0, 7.56, 14.41], [-2.52, 2.52, 15.57], [1.25, 5.02, 15.59], [3.78, 5.06, 15.6], [0.02, 7.56, 16.97], [-0.0, 5.04, 18.08], [2.47, 6.27, 17.99], [-2.44, 3.8, 18.03], [-0.54, 3.51, 31.23], [-1.55, 5.52, 31.44], [-1.55, 5.52, 29.12], [-0.54, 3.5, 29.17], [-0.54, 3.51, 26.92], [-1.55, 5.52, 26.92], [-1.56, 5.53, 24.69], [-0.54, 3.5, 24.7], [-0.56, 3.5, 22.51], [-1.55, 5.52, 22.53], [-1.52, 5.49, 20.42], [-0.59, 3.59, 19.97], [2.48, 2.5, 31.23], [1.48, 4.51, 31.44], [1.47, 4.51, 29.12], [2.48, 2.5, 29.17], [2.48, 2.5, 26.92], [1.47, 4.51, 26.92], [1.48, 4.51, 24.69], [2.48, 2.5, 24.69], [2.48, 2.5, 22.46], [1.48, 4.51, 22.52], [1.47, 4.54, 20.41], [2.48, 2.5, 19.96], [3.49, 5.52, 31.23], [2.48, 7.53, 31.44], [2.48, 7.53, 29.12], [3.49, 5.52, 29.17], [3.49, 5.52, 26.92], [2.48, 7.53, 26.92], [2.48, 7.54, 24.69], [3.49, 5.52, 24.68], [3.52, 5.5, 22.47], [2.48, 7.54, 22.54], [2.47, 7.53, 20.45], [3.51, 5.48, 19.78], [-3.56, 4.51, 31.23], [0.47, 1.49, 31.44], [0.47, 1.49, 29.12], [-3.56, 4.51, 29.17], [-3.56, 4.51, 26.92], [0.47, 1.49, 26.92], [0.47, 1.49, 24.67], [-3.57, 4.51, 24.68], [-3.59, 4.54, 22.46], [0.46, 1.5, 22.44], [0.45, 1.68, 20.27], [-3.58, 4.53, 19.83], [0.47, 6.53, 31.23], [-0.54, 8.54, 31.44], [-0.54, 8.54, 29.12], [0.47, 6.53, 29.17], [0.47, 6.53, 26.92], [-0.54, 8.54, 26.92], [-0.55, 8.54, 24.67], [0.46, 6.53, 24.7], [0.48, 6.53, 22.51], [-0.54, 8.53, 22.44], [-0.52, 8.36, 20.28], [0.51, 6.45, 20.04]], "largest_force_eV_per_A": 0.047}, "run_times": ["structure search with the learned potential PET-MAD and D3 (100 atoms): 125 s on 16 vCPUs (Intel Xeon).", "r²SCAN+rVV10 relaxation of a slab in our DFT code, 5 runs (40 to 100 atoms): 39 to 219 s each on 16 vCPUs (AMD EPYC).", "r²SCAN+rVV10 single point of a slab in our DFT code, 5 runs (40 to 100 atoms): 37 to 242 s each on 16 vCPUs (AMD EPYC, Intel Xeon)."]}